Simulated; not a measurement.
{"formula": "Ca2Ni3O8", "space_group": "C2/m", "property": "dielectric response", "method": {"name": "r²SCAN+U (U = 2.4 eV on Ni) perturbation theory, at 0 K", "program": "dft", "known_error": "In our tests against measurements, in r²SCAN without a U, electronic permittivities over 5, in transition metals' compounds, were typically 16% too high (12 crystals), and static ones under 20 in those compounds were 13% off (10, mostly measured at room temperature)."}, "notes": ["In our tests on crystals that have gaps under 1.5 eV and no Pb or Bi, the electronic permittivity was up to 40% off.", "The indices and the reflectance, at normal incidence, hold well below the gap and above the vibrations, and the polarisability is by Clausius and Mossotti's relation. A single permittivity is a mean over directions, and the single index and the reflectance follow from the mean electronic permittivity. The principal indices are listed lowest first, and the birefringence is their spread.", "Tensors have x along a and y in the plane of a and b, and a Born tensor is that of the atom at its site's listed position, with a row for each direction of the field. An element's sites are numbered in the structure's order.", "The listed frequencies are harmonic, at Γ and transverse, with each degenerate set given once. Stability away from Γ wasn't calculated.", "The remaining notes are on the crystal's structure and ground state.", "In a compound of low-spin Fe, Co or Ni without moments, the gap in r²SCAN+U can be too wide as well as too narrow."], "caution": "The crystal's structure or ground state is in some doubt; see the notes after the results.", "structure": {"cell": {"a": 10.895, "b": 5.728, "c": 4.875, "beta": 109.3}, "sites": [["Ca", "4i", 0.2767, 0, 0.8336], ["Ni", "2a", 0, 0, 0], ["Ni", "4h", 0, 0.2528, 0.5], ["O", "4i", 0.0944, 0, 0.3994], ["O", "4i", 0.3989, 0, 0.5386], ["O", "8j", 0.0987, 0.2231, 0.8891]], "relaxed_in": "r²SCAN+U (U = 2.4 eV on Ni)", "starting_structure": "a calculated one from the Materials Project"}, "values": {"static_permittivity": 11.4, "electronic_permittivity": 6.81, "ionic_permittivity": 4.6, "refractive_index": 2.61, "principal_refractive_indices": [2.135, 2.801, 2.836], "birefringence": 0.701, "reflectance_below_the_gap": 0.199, "electronic_polarisability_Å3_per_formula_unit": 22.6, "static_permittivity_tensor": [[8.97, 0, -0.98], [0, 13.5, 0], [-0.98, 0, 11.7]], "electronic_permittivity_tensor": [[4.9, 0, -1.0], [0, 8.04, 0], [-1.0, 0, 7.51]], "born_charges_e": [{"site": "Ca", "mean": 2.72, "tensor": [[3.49, 0, 0.47], [0, 2.28, 0], [0.66, 0, 2.38]]}, {"site": "Ni1", "mean": 2.5, "tensor": [[1.84, 0, -1.51], [0, 2.1, 0], [-2.22, 0, 3.57]]}, {"site": "Ni2", "mean": 2.76, "tensor": [[0.7, 0, -0.56], [0, 4.37, 0], [-0.14, 0, 3.21]]}, {"site": "O1", "mean": -1.8, "tensor": [[-0.9, 0, 0.31], [0, -2.53, 0], [-0.06, 0, -1.96]]}, {"site": "O2", "mean": -1.59, "tensor": [[-1.39, 0, 0.54], [0, -2.6, 0], [0.54, 0, -0.78]]}, {"site": "O3", "mean": -1.67, "tensor": [[-1.41, -0.58, 0], [-0.72, -1.29, -0.08], [0.06, 0.4, -2.32]]}], "infrared_active_frequencies_cm-1": [200, 201, 238, 295, 315, 342, 375, 424, 448, 470, 490, 553, 558, 590, 615, 625, 646, 673], "permittivity_that_each_adds": [0.52, 0.27, 0.41, 0.76, 0.18, 0.1, 0.03, 0.05, 0.02, 0.4, 0.02, 0.53, 0.69, 0.01, 0.22, 0.18, 0.02, 0.21], "other_optical_frequencies_cm-1": [202, 221, 232, 269, 278, 299, 349, 401, 435, 446, 489, 544, 548, 555, 591, 612, 640, 682], "highest_polar_longitudinal_frequency_cm-1": 725}, "ground_state": {"method": "r²SCAN+U", "program": "dft", "energy_above_hull_meV_per_atom": 29, "magnetic_order": "none"}, "notes_on_the_results": {"notes": ["The least direct gap is only 1.44 eV in r²SCAN+U, whose gaps are usually too narrow, so the electronic permittivity and the figures that follow from it may be too large. In our tests r²SCAN's ε∞ was 7% above measurement in GaAs, but 29% in Cu₂O, whose band edge has d states.", "Of the 4.60 that the ions add to the mean permittivity, 0.76 comes from the vibration at 295 cm⁻¹ (kinetic energy 51% Ca, 33% Ni and 16% O), 0.69 from that at 558 cm⁻¹ (73% O and 27% Ni) and 0.53 from that at 553 cm⁻¹ (77% O and 23% Ni). The lowest vibration that adds 0.1 or more is at 200 cm⁻¹ (63% Ca, 22% Ni and 14% O), and adds 0.52. The polar vibrations' mean frequency, weighted by what each adds and taken over inverse squares, is 316 cm⁻¹.", "The lowest optical vibration's kinetic energy is 63% Ca, 22% Ni and 14% O, and the highest one's 97% O.", "The structure's symmetry forbids piezoelectricity.", "The remaining notes are on the crystal's structure and ground state.", "Learned potentials relaxed some other structures of this formula and put them higher, and DFT didn't calculate them, so one may still be lower."]}, "run_times": {"this_property": ["r²SCAN+U DFPT Γ-point phonons, permittivity and Born charges with their ground state (13 atoms, 189 k-points, 320-point k-mesh for the field's response in a reduced basis): 15 min on 16 vCPUs (AMD EPYC)."]}}